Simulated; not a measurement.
{"formula": "LaCu2Sn2", "space_group": "P4/nmm", "property": "orbital make-up of the electronic states", "method": {"name": "r²SCAN, with Löwdin's projections of the states", "program": "our DFT code", "known_error": "In our tests on 61 crystals, our DFT code and VASP agreed within 0.05 eV on a centre and 1 point on a share nine times in ten, but another choice of orbitals often changes a share by 10 to 60% of itself, and typically moves a centre by 0.1 eV, or by 0.3 for an early metal's d and 0.7 for a metal's p."}, "notes": ["Our DFT code projects the states on free atoms' orbitals, made orthogonal by Löwdin's method, and our own script averages over energy, so counts and shares are approximate.", "A shell's centre is the mean energy of the middle 80% of its filled states, over all its element's atoms, and its marks are the means around their 10% and 90% points. Its count includes its share of the bonds, so a formally empty shell has one too.", "Energies are from the Fermi level, and states are counted down to −12 eV, or −17 for La 5d, Sn 5s and Sn 5p. A shell may have gaps between its marks, so its centre is a mean and needn't be a level. Weight in a distant band can pull a mark far out, and the centre too.", "Densities of states are of both spins, and are converged to about 5%, except beside narrow peaks and in dips. Those at the Fermi level are averaged over about 0.1 eV, so beside a steep edge they take in its tail.", "The rest of the states lies in shells that aren't named, such as most elements' outer s, or in no orbital, as between the atoms. Most metals' empty p shells aren't projected on, so their neighbours' counts and shares take in part of that weight.", "The d shell of La is wide enough to take in part of the neighbours' states, so its weight in the filled states and at the Fermi level can be too high.", "The f shell of La is empty in the free atom, so its count is mixed in from other states, and its weight in the filled states and at the Fermi level depends much on the projection.", "These states are calculated without spin–orbit coupling, which would split Sn 5p."], "caution": "The crystal's structure or ground state is in some doubt; see the notes after the results.", "values": {"filled_shells": {"La 5d": {"electrons_per_atom": 2.2, "centre_eV": -2.27, "lower_mark_eV": -6.9, "upper_mark_eV": -0.4}, "La 4f": {"electrons_per_atom": 0.2, "centre_eV": -1.58, "lower_mark_eV": -4.6, "upper_mark_eV": -0.2}, "Cu 3d": {"electrons_per_atom": 9.7, "centre_eV": -3.29, "lower_mark_eV": -4.0, "upper_mark_eV": -2.4}, "Sn 5s": {"electrons_per_atom": 1.4, "centre_eV": -7.59, "lower_mark_eV": -9.7, "upper_mark_eV": -2.6}, "Sn 5p": {"electrons_per_atom": 3.0, "centre_eV": -2.85, "lower_mark_eV": -5.9, "upper_mark_eV": -0.7}}, "states_at_the_fermi_level_per_eV_per_atom": 0.36, "mean_states_per_eV_per_atom_in_ranges_from_the_fermi_level": {"−1.5 to 0 eV": 0.52, "−0.3 to 0 eV": 0.41, "0 to 0.3 eV": 0.33, "0 to 1.5 eV": 0.3}, "shares_at_the_fermi_level_percent": {"Sn 5p": 40, "La 5d": 30, "Cu 3d": 12, "La 4f": 6, "Sn 5s": 5, "the rest": 8}, "states_at_the_fermi_level_per_eV_per_atom_of_its_element": {"La 5d": 0.53, "La 4f": 0.099, "Cu 3d": 0.11, "Sn 5s": 0.046, "Sn 5p": 0.36}}, "structure": {"origin_choice": 2, "cell": {"a": 4.51, "c": 10.561}, "sites": [["La", "2c", 0.25, 0.25, 0.2389], ["Cu", "2a", 0.75, 0.25, 0], ["Cu", "2c", 0.25, 0.25, 0.6333], ["Sn", "2b", 0.75, 0.25, 0.5], ["Sn", "2c", 0.25, 0.25, 0.875]], "relaxed_in": "r²SCAN", "starting_structure": "a measured one from the Crystallography Open Database"}, "ground_state": {"method": "r²SCAN", "program": "our DFT code", "energy_above_hull_meV_per_atom": 0, "magnetic_order": "none"}, "notes_on_the_results": {"notes": ["Within 1.5 eV of the Fermi level the density of states, per eV and atom and averaged over about 0.1 eV, is highest (0.73) at −1.30 eV. Within 1.5 eV of the Fermi level it is lowest (0.19) at +0.55 eV.", "The remaining notes are on the crystal's structure and ground state.", "Learned potentials relaxed some other structures of this formula and put them higher, and DFT didn't calculate them, so one may still be lower."]}, "run_times": {"this_property": ["Our DFT code, r²SCAN single point with density of states (10 atoms, 256 k-points, 1,575-point k-mesh for the density of states): 32 s on 16 vCPUs (AMD EPYC)."]}}